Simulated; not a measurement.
{"formula": "PbCrO4", "space_group": "Pnma", "property": "orbital make-up of the electronic states", "method": {"name": "r²SCAN, with Löwdin's projections of the states", "program": "our DFT code", "known_error": "In our tests on 61 crystals, our DFT code and VASP agreed within 0.05 eV on a centre and 1 point on a share nine times in ten, but another choice of orbitals often changes a share by 10 to 60% of itself, and typically moves a centre by 0.1 eV, or by 0.3 for an early metal's d and 0.7 for a metal's p."}, "notes": ["Our DFT code projects the states on free atoms' orbitals, made orthogonal by Löwdin's method, and our own script averages over energy, so counts and shares are approximate.", "A shell's centre is the mean energy of the middle 80% of its filled states, over all its element's atoms, and its marks are the means around their 10% and 90% points. Its count includes its share of the bonds, so a formally empty shell has one too.", "What a shell has below the lowest energy that is counted, as in the 2s bands of N, O and F, is left out, so its count can be short.", "Energies are from the valence-band top, and states are counted down to −12 eV, or −17 for Pb 6s. A shell may have gaps between its marks, so its centre is a mean and needn't be a level. Weight in a distant band can pull a mark far out, and the centre too.", "The shares of the highest filled and the lowest empty state are means over any states that are degenerate with them. Those within 0.3 eV can differ, since a flatter band nearby can outweigh that state.", "The rest of the states lies in shells that aren't named, such as most elements' outer s, or in no orbital, as between the atoms. Most metals' empty p shells aren't projected on, so their neighbours' counts and shares take in part of that weight.", "These states are calculated without spin–orbit coupling, which would split Pb 6p.", "The remaining notes are on the crystal's structure and ground state.", "A real form can lie above another if it is made at high pressure or temperature. DFT can also misrank two forms, as r²SCAN puts rutile above anatase, and hcp Co above bcc.", "The gap in r²SCAN is typically 20 to 30% too narrow, by our tests."], "values": {"filled_shells": {"Pb 6s": {"electrons_per_atom": 1.9, "centre_eV": -5.21, "lower_mark_eV": -7.0, "upper_mark_eV": -0.8}, "Pb 6p": {"electrons_per_atom": 0.7, "centre_eV": -3.51, "lower_mark_eV": -4.7, "upper_mark_eV": -1.2}, "Cr 3d": {"electrons_per_atom": 3.9, "centre_eV": -3.98, "lower_mark_eV": -5.0, "upper_mark_eV": -2.7}, "O 2p": {"electrons_per_atom": 4.7, "centre_eV": -2.49, "lower_mark_eV": -4.6, "upper_mark_eV": -0.8}}, "shares_within_0.3_eV_of_the_valence_band_top_percent": {"O 2p": 76, "Pb 6s": 17, "Cr 3d": 3, "Pb 6p": 2, "the rest": 2}, "shares_within_0.3_eV_of_the_conduction_band_bottom_percent": {"Cr 3d": 56, "O 2p": 24, "Pb 6p": 16, "the rest": 3}, "shares_of_the_highest_filled_state_percent": {"O 2p": 76, "Pb 6s": 18, "Cr 3d": 2, "Pb 6p": 2, "the rest": 2}, "shares_of_the_lowest_empty_state_percent": {"Cr 3d": 59, "Pb 6p": 21, "O 2p": 18, "the rest": 2}}, "structure": {"cell": {"a": 8.337, "b": 5.706, "c": 7.412}, "sites": [["Pb", "4c", 0.2049, 0.25, 0.1951], ["Cr", "4c", 0.056, 0.25, 0.6766], ["O", "4c", 0.2003, 0.25, 0.5272], ["O", "4c", 0.3815, 0.25, 0.9207], ["O", "8d", 0.0721, 0.0089, 0.7997]], "relaxed_in": "r²SCAN", "starting_structure": "a calculated one from the Materials Project"}, "ground_state": {"method": "r²SCAN", "program": "our DFT code", "energy_above_hull_meV_per_atom": 21, "magnetic_order": "none"}, "notes_on_the_results": {"notes": ["The remaining notes are on the crystal's structure and ground state.", "The crystal lies 21 meV per atom above another structure of this formula, a measured one (COD 9015975) in space group P2_1/c."]}, "run_times": {"this_property": ["Our DFT code, r²SCAN single point with density of states (24 atoms, 60 k-points, 560-point k-mesh for the density of states): 41 s on 16 vCPUs (AMD EPYC)."]}}